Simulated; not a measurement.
{"formula": "Mn3Pd3Pt2", "space_group": "Cmmm", "property": "plasma frequency and Fermi velocity", "method": {"name": "r²SCAN", "program": "The DFT code and BoltzTraP2 26.3.1", "known_error": "In our tests on 28 metals, its plasma frequencies missed the measured ones by 13% in the median and were mostly too high, most of all in the magnets Fe and FeSn, at 1.7 and 2.6 times the measured."}, "notes": ["BoltzTraP2 interpolated the bands from 1884 irreducible k-points. The sums over the Fermi surface are at 300 K, without spin–orbit coupling. The plasma frequency is Drude's, unscreened. All electrons are taken to have one mean free path λ, which isn't calculated. Correlations that make electrons heavier are left out.", "These are the figures of the magnetic order that is given, and can change much with that order.", "The remaining notes are on the crystal's structure and ground state.", "r²SCAN can give a metal moments that are too large, or that the real one lacks, and can choose the wrong order.", "r²SCAN's large moments on Mn made several metals' volumes over 5% too large in our tests."], "values": {"plasma_frequency_eV": 4.61, "rms_fermi_velocity_1e5_m_per_s": 5.46, "resistivity_times_mean_free_path_1e-16_ohm_m2": 13.9, "lowest_plasma_frequency_eV": 4.24, "highest_plasma_frequency_eV": 4.98, "resistivity_times_mean_free_path_along_best_axis_1e-16_ohm_m2": 12.1, "resistivity_times_mean_free_path_along_worst_axis_1e-16_ohm_m2": 17.5, "spin_polarisation_of_current_percent": 25}, "structure": {"cell": {"a": 7.549, "b": 7.931, "c": 3.957}, "sites": [["Mn", "2a", 0, 0, 0], ["Mn", "4j", 0, 0.2628, 0.5], ["Pd", "2b", 0.5, 0, 0], ["Pd", "4h", 0.2359, 0, 0.5], ["Pt", "4e", 0.25, 0.25, 0]], "relaxed_in": "r²SCAN", "starting_structure": "a calculated one from the Open Quantum Materials Database"}, "ground_state": {"method": "r²SCAN", "program": "dft", "energy_above_hull_meV_per_atom": 8, "magnetic_order": "ferrimagnetic"}, "notes_on_the_results": {"notes": ["The plasma frequency is 4.98 eV along b, 4.57 along c and 4.24 along a, with a root mean square of 4.61.", "The resistivity times λ is 12.1 × 10⁻¹⁶ Ω m² along b, 13.3 along c and 17.5 along a, with a harmonic mean of 13.9.", "The mean plasma frequency is 3.65 eV for the majority spin and 2.82 eV for the minority spin, which add in squares. In these sums the two spins have 0.17 and 0.23 states per eV and atom, with root-mean-square velocities of 6.62 and 4.41 × 10⁵ m/s. With one relaxation time, the current's spin polarisation is 25%, in favour of the majority spin."]}, "run_times": {"this_property": ["r²SCAN single point with band energies, 11 runs (8 atoms, 800 k-points, spin-polarised): from 23 s (bands at 283 k-points) to 60 s (bands at 471 k-points) on 16 vCPUs (Intel Xeon), summing to 6.4 min.", "BoltzTraP2, band interpolation and Boltzmann transport, 4 runs (8 atoms, 13 bands): from 13 s (112 irreducible k-points) to 32 s (1,884 irreducible k-points) on 4 vCPUs (Intel Xeon), summing to 77 s.", "Together these used 1.8 vCPU-hours."]}}